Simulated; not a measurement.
{"formula": "Co4AsP3", "space_group": "Pm", "property": "electric field gradients and quadrupole couplings", "method": {"name": "r²SCAN", "program": "dft", "known_error": "In our tests on 74 crystals, none a known magnet or with a U, 83 quadrupole couplings lay typically 10% from the measured ones, but small ones can be far off, and in four salts with nearly degenerate d orbitals Fe's Mössbauer splittings were mostly 1.6 to 3 times too large."}, "notes": ["The gradients are for atoms at rest. Vzz is the tensor's principal value of largest size. A coupling is the size of eQVzz/h, for the isotope's tabulated quadrupole moment Q (Stone, IAEA, INDC(NDS)-0833, 2021). A site's number counts its element's sites in the structure's order.", "The gradients are those of the magnetic state, whose order, uneven filling of the orbitals or slight distortion can give a site a gradient or an asymmetry that the structure's symmetry forbids. Where it makes a site's atoms differ, the largest is given. An NQR line leaves out the hyperfine field of that order, which would split it.", "The remaining notes are on the crystal's structure and ground state.", "r²SCAN puts the magnetic metals Cr, Fe and Co too low in energy beside many of their compounds, so one that has been made can seem unstable, most of all where that element is among its competing phases."], "caution": "Some of these results are doubtful; see the notes after them.", "values": {"sites": {"Co1": {"Vzz_1e21_V_per_m2": 0.36, "asymmetry": 0.09, "isotope": "59Co", "quadrupole_coupling_size_MHz": 3.63, "highest_NQR_line_MHz": 0.777}, "Co2": {"Vzz_1e21_V_per_m2": 1.05, "asymmetry": 0.03, "isotope": "59Co", "quadrupole_coupling_size_MHz": 10.7, "highest_NQR_line_MHz": 2.29}, "Co3": {"Vzz_1e21_V_per_m2": -0.47, "asymmetry": 0.84, "isotope": "59Co", "quadrupole_coupling_size_MHz": 4.73, "highest_NQR_line_MHz": 0.937}, "Co4": {"Vzz_1e21_V_per_m2": -0.24, "asymmetry": 0.44, "isotope": "59Co", "quadrupole_coupling_size_MHz": 2.42, "highest_NQR_line_MHz": 0.509}, "As": {"Vzz_1e21_V_per_m2": 10.3, "asymmetry": 0.89, "Vzz_axis": "at 86° to its shortest bond (to Co)", "isotope": "75As", "quadrupole_coupling_size_MHz": 77.1, "highest_NQR_line_MHz": 43.3}, "P1": {"Vzz_1e21_V_per_m2": 4.21, "asymmetry": 0.88}, "P2": {"Vzz_1e21_V_per_m2": 5.35, "asymmetry": 0.6}, "P3": {"Vzz_1e21_V_per_m2": 4.74, "asymmetry": 0.9}}}, "structure": {"cell": {"a": 5.063, "b": 3.306, "c": 5.638, "beta": 90.12}, "sites": [["Co", "1a", 0, 0, 0], ["Co", "1a", 0.4925, 0, 0.0872], ["Co", "1b", -0.0015, 0.5, 0.6137], ["Co", "1b", 0.4841, 0.5, 0.5094], ["As", "1a", 0.8015, 0, 0.3855], ["P", "1a", 0.3, 0, 0.7209], ["P", "1b", 0.1965, 0.5, 0.2153], ["P", "1b", 0.6913, 0.5, 0.8827]], "relaxed_in": "r²SCAN", "starting_structure": "a calculated one from the Open Quantum Materials Database"}, "ground_state": {"method": "r²SCAN", "program": "dft", "energy_above_hull_meV_per_atom": 43, "magnetic_order": "ferromagnetic"}, "notes_on_the_results": {"notes": ["By Löwdin's projections, As's p orbital along the axis of Vzz holds 1.12 electrons, and the two across it 1.23 each on average. These counts move charge from anions to cations, so they compare only between sites with like neighbours, and to about 0.03 electron. In our tests an imbalance of under 0.2 electron followed the gradient poorly.", "At Co1, Co2, Co3, Co4, P1, P2 and P3, a coarser mesh of k-points may change the gradient by up to a quarter, or by 0.04 × 10²¹ V/m² where it is small.", "Where the asymmetry is near 1, Vzz's sign and axis say little.", "The remaining notes are on the crystal's structure and ground state.", "DFT often gives a metal weak moments that the real one lacks, so this one's may not be real."]}, "run_times": {"this_property": ["r²SCAN single point with electric field gradients, 2 runs (8 atoms, spin-polarised): 2.3 min (1,872 k-points) and 2.8 min (4,096 k-points) on 16 vCPUs (AMD EPYC).", "r²SCAN single point (8 atoms, 1,024 k-points, spin-polarised): 2.0 min on 16 vCPUs (Intel Xeon).", "Together these used 1.9 vCPU-hours."]}}